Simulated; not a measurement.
{"formula": "TaV3Se8", "space_group": "R-3m", "property": "orbital make-up of the electronic states", "method": {"name": "r²SCAN+rVV10, with Löwdin's projections of the states", "program": "our DFT code", "known_error": "In our tests on 61 crystals, our DFT code and VASP agreed within 0.05 eV on a centre and 1 point on a share nine times in ten, but another choice of orbitals often changes a share by 10 to 60% of itself, and typically moves a centre by 0.1 eV, or by 0.3 for an early metal's d and 0.7 for a metal's p."}, "notes": ["Our DFT code projects the states on free atoms' orbitals, made orthogonal by Löwdin's method, and our own script averages over energy, so counts and shares are approximate.", "A shell's centre is the mean energy of the middle 80% of its filled states, over all its element's atoms, and its marks are the means around their 10% and 90% points. Its count includes its share of the bonds, so a formally empty shell has one too.", "Energies are from the Fermi level, and states are counted down to −17 eV. A shell may have gaps between its marks, so its centre is a mean and needn't be a level. Weight in a distant band can pull a mark far out, and the centre too.", "Densities of states are of both spins, and are converged to about 5%, except beside narrow peaks and in dips. Those at the Fermi level are averaged over about 0.1 eV, so beside a steep edge they take in its tail.", "The rest of the states lies in shells that aren't named, such as most elements' outer s, or in no orbital, as between the atoms. Most metals' empty p shells aren't projected on, so their neighbours' counts and shares take in part of that weight.", "These states are calculated without spin–orbit coupling, which would split Se 4p and Ta 5d.", "The remaining notes are on the crystal's structure and ground state.", "Without a U, r²SCAN+rVV10 can turn an insulating sulfide or selenide with moments into a metal, as r²SCAN did GaV₄S₈ in our tests, though most such metals had no gap in HSE06 either.", "r²SCAN+rVV10 can give a metal moments that are too large, or that the real one lacks, and can choose the wrong order."], "caution": "The crystal's structure or ground state is in some doubt; see the notes after the results.", "structure": {"cell": {"a": 6.917, "c": 18.927}, "sites": [["Ta", "3a", 0, 0, 0], ["V", "9e", 0.5, 0, 0], ["Se", "6c", 0, 0, 0.2533], ["Se", "18h", 0.1642, 0.8358, 0.5841]], "relaxed_in": "r²SCAN+rVV10", "starting_structure": "a calculated one from the Alexandria database"}, "values": {"filled_shells": {"Ta 5d": {"electrons_per_atom": 3.7, "centre_eV": null, "lower_mark_eV": null, "upper_mark_eV": -1.4}, "V 3d": {"electrons_per_atom": 3.7, "centre_eV": -2.31, "lower_mark_eV": -5.4, "upper_mark_eV": -0.5}, "Se 4p": {"electrons_per_atom": 4.4, "centre_eV": -3.23, "lower_mark_eV": -5.1, "upper_mark_eV": -1.4}}, "states_at_the_fermi_level_per_eV_per_atom": 0.37, "mean_states_per_eV_per_atom_in_ranges_from_the_fermi_level": {"−1.5 to 0 eV": 0.46, "−0.3 to 0 eV": 0.27, "0 to 0.3 eV": 0.53, "0 to 1.5 eV": 0.56}, "shares_at_the_fermi_level_percent": {"V 3d": 62, "Se 4p": 33, "Ta 5d": 3, "the rest": 2}, "states_at_the_fermi_level_per_eV_per_atom_of_its_element": {"Ta 5d": 0.16, "V 3d": 0.93, "Se 4p": 0.18}}, "ground_state": {"method": "r²SCAN+rVV10", "program": "our DFT code", "energy_above_hull_meV_per_atom": 17, "magnetic_order": "ferromagnetic", "kind_of_order_is_decided_in_this_method": false}, "notes_on_the_results": {"notes": ["Part of Ta 5d lies far down, among the s bands, which pull its lower mark down to −9.8 eV, and can pull its centre too, which comes out at −3.85 eV, so neither is given as a value.", "Within 1.5 eV of the Fermi level the density of states, per eV and atom and averaged over about 0.1 eV, is highest (1.18) at +0.40 eV. It stays above half of that from +0.18 to +0.58 eV. Within 1.5 eV of the Fermi level it is lowest (0.19) at +0.80 eV.", "The remaining notes are on the crystal's structure and ground state.", "The magnetic order is undecided, since the lowest states are too close to rank with confidence."]}, "run_times": {"this_property": ["Our DFT code, r²SCAN+rVV10 single point with density of states (12 atoms, 6×6×6 k-mesh, 12×12×12 k-mesh for the density of states, spin-polarised): 2.9 min on 16 vCPUs (Intel Xeon)."]}}